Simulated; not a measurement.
{"subject": "Diffusion of one Pd adatom on TiN(111), with a full layer of NH in the places of the next N", "series": ["Adatoms on TiN(111), with a full layer of NH in the places of the next N, in which the adatom changes"], "substrate": "The cell has Ti₄₈H₁₂N₄₈O₁₂ and one adatom, in 10.35 × 10.35 Å at 120°, and is 25.9 Å high. The slab was cut from the bulk crystal, with 7 atomic layers, of which 4 are Ti. The lowest 3 are held at the bulk's places. A held layer of O covers its back. Its lattice constants are r²SCAN+rVV10's. The full, ordered layer is an idealised ending. The clean slab was relaxed in each semilocal method, also from one random shake, which found nothing lower by over 0.02 eV.", "method": {"r²SCAN+rVV10": "Plane-wave PAW in the DFT code, with a cutoff of 570 eV (the middle of a smooth one), 3 × 3 k-points centred on Γ, Gaussian smearing of 0.15 eV extrapolated to zero, and a dipole correction. Spin is collinear, with a free moment. Each site and saddle is converged to 0.03 eV/Å on DFT's own forces, and each saddle's DFT curvature along its path is negative or nearly zero, unless a doubt says otherwise. Forces had an SCF tolerance of 1e-6 eV an atom, which is looser than the default. Each energy had the default, and the program's search for lower electronic states.", "rev-vdW-DF2": "Converged in the same way in the same cell, with a cutoff of 510 eV. Its points began at r²SCAN+rVV10's, and it had no search of its own for other sites or paths.", "RPBE": "Converged in the same way in the same cell, with a cutoff of 510 eV. Its points began at r²SCAN+rVV10's, and it had no search of its own for other sites or paths.", "search": "The learned potential PET-MAD-S v1.6.0, corrected to this case's 14 r²SCAN+rVV10 points, proposed the structures. From 6 unlike places it found 2 sites and traced 2 paths between sites. Exchange with the surface's atoms isn't covered. Every energy here is DFT's, but which sites a saddle joins, and the stability of each point in other directions, rest on that corrected potential. Two uncorrected potentials also relaxed starts on and between the surface's caps. DFT tried 1 proposal of theirs, which gave no site under the lowest until then.", "left_out": "The energies have no zero-point or thermal part, and no spin–orbit coupling. The cell is neutral, and the surface has no defects but those named."}, "known_errors": ["Against 87 measured barriers on flat faces, mostly of metals, r²SCAN+rVV10's median error is 26% (0.08 eV), more often too high than too low, which misses our mark of 20%. Between cases that share an adatom or a substrate and differ by over 0.1 eV, it has the right order in 169 of 186 pairs, with a mean error of 47% of the mean difference. The measurements have errors too, and those of different laboratories sometimes differ severalfold. Only 9 of them aren't on metals (Ge(001), Si(001), TiO2(110), graphene), and there the median error is 31% (0.09 eV), or 26% in PBEsol.", "Against 26 measured adsorption energies of metal atoms, nearly all on metals, r²SCAN+rVV10's median error is 26% (0.53 eV; always guessing the measured median gives 15%), and it binds too strongly in 21. That misses our mark of 10%.", "A harder search from other starts, begun on another potential, was made for 19 random cases of this sort (4 slower ones, on the less symmetric faces above all, had not ended, and may do worse). It changed 1 of 18 barriers by over 0.03 eV (+0.12 eV), and 3 more had a value in only one of the searches. Rearranged structures are only met by chance, and it met one over 0.1 eV below the usual search's lowest in 4 of those cases. In one its lowest site was 0.1 eV (3%) lower.", "Thicker or wider slabs of this sort weren't tried with an adatom."], "meanings": "An adsorption energy is from the clean slab and the free atom, and is negative where the atom binds. A barrier for hopping is the highest saddle on the lowest route that was found from the adatom's lowest site to a copy of it, less that site's energy. A structure counts as rearranged, and not as a site, if an atom of the slab has left its place, or if the adatom lies over 2 Å below where it would touch the slab from above (by covalent radii). Hydrogen isn't counted in that height, and at a site the hydrogens may have turned, and one may have left its atom, by up to 4.2 Å.", "doubts": ["Some of these results are doubtful; see the notes after them."], "energies_eV": {"barrier for hopping, in the easiest direction": {"r²SCAN+rVV10": 0.084, "rev-vdW-DF2": 0.073, "RPBE": 0.204}, "adsorption energy at the search's lowest site, which is only metastable": {"r²SCAN+rVV10": -1.499, "rev-vdW-DF2": -1.308, "RPBE": -0.524}, "adsorption energy in a structure with a surface bond to H opened": {"r²SCAN+rVV10": -1.725, "rev-vdW-DF2": -1.488, "RPBE": -0.793}}, "agreement_between_methods": ["The barrier for hopping spans 0.131 eV among these 3 methods, or 109% of their mean size.", "The adsorption energy spans 0.975 eV among these 3 methods, or 88% of their mean size.", "The adsorption energy in a structure with a surface bond to H opened spans 0.932 eV among these 3 methods, or 70% of their mean size.", "They agree on the sign of each energy that more than one of them gives."], "rates_per_second": {"about": "At 25, 100, 250 and 400 °C, for crossing one copy of that saddle from the site that its barrier counts from, by transition-state theory with no tunnelling or recrossing. Every method takes r²SCAN+rVV10's prefactors, which treat the adatom alone, on a held slab, as a quantum harmonic oscillator. The prefactors haven't been checked against measurements, and an error of 0.1 eV in a barrier changes a rate 49-fold at 25 °C and 5.6-fold at 400 °C.", "hopping, in the easiest direction": {"prefactor": "7.7e11, 7.7e11, 7.7e11, 7.7e11 (from vibrations of 1.5, 1.6 and 3.5 THz at the site, and 3.1 and 3.5 THz across the saddle)", "note": "The barrier is under 3 kT from 25 °C in rev-vdW-DF2, and from 100 °C in r²SCAN+rVV10. The motion is then no longer by separate hops, and the rate is only a scale.", "r²SCAN+rVV10": "2.9e10, 5.7e10, 1.2e11, 1.8e11", "rev-vdW-DF2": "4.5e10, 8.0e10, 1.5e11, 2.2e11", "RPBE": "2.7e8, 1.4e9, 8.4e9, 2.3e10", "fastest_over_slowest": "1.6e2, 59, 18, 9.6"}}, "routes_in_r²SCAN+rVV10": {"barrier for hopping, in the easiest direction": "Routes of this height span the whole plane. On the corrected potential one of them has 2 moves, of 1.8 and 1.8 Å, and advances by (0.0, 3.0) Å."}, "sites_and_saddles_in_r²SCAN+rVV10": {"lowest site": {"nearest_neighbours_A": "3 H at 2.21, 1 N at 2.40, 2 N at 2.41, 1 Ti at 2.61", "height_over_the_clean_slab's_outermost_atom_A": 0.63, "most_displaced_atom_of_the_slab": "H, by 0.39 Å", "adatom's_Bader_charge_e": 0.07, "adatom's_Hirshfeld_moment_muB": 0.0, "change_in_the_work_function_eV": 0.26, "atoms_around_the_adatom_A": "Pd 0.00 0.00 0.00; H 2.11 0.01 -0.65; H -1.06 -1.83 -0.65; H -1.06 1.83 -0.64; N -0.89 -1.54 -1.62; N 1.78 0.01 -1.62; N -0.89 1.55 -1.62; Ti 0.00 0.01 -2.61; H 1.69 -2.92 -0.64; H -3.38 0.01 -0.64; H 1.69 2.93 -0.64; N 1.72 -2.99 -1.66; N -3.46 0.01 -1.66; N 1.73 3.00 -1.66; Ti 0.00 -2.99 -2.74; Ti 2.59 -1.50 -2.74; Ti -2.60 -1.49 -2.74; Ti 2.59 1.51 -2.74; Ti -2.60 1.50 -2.74; Ti 0.00 3.00 -2.74"}, "saddle of the hop": {"energy_over_the_lowest_site_eV": 0.084, "nearest_neighbours_A": "2 N at 2.17, 1 H at 2.23, 1 H at 2.24, 1 H at 2.43, 1 N at 2.61, 1 Ti at 2.72, 1 H at 3.11, 2 Ti at 3.13", "height_over_the_clean_slab's_outermost_atom_A": 0.4, "most_displaced_atom_of_the_slab": "H, by 0.62 Å", "adatom's_Bader_charge_e": 0.11, "adatom's_Hirshfeld_moment_muB": 0.0, "change_in_the_work_function_eV": 0.27, "adatom's_rough_share_of_the_motion_along_the_path": 0.64, "atoms_around_the_adatom_A": "Pd 0.00 0.00 0.00; N 1.15 1.22 -1.38; N -1.64 -0.38 -1.38; H 1.47 1.61 -0.48; H -2.13 -0.47 -0.48; H 1.19 -2.07 -0.42; N 1.09 -1.89 -1.42; Ti -0.66 1.14 -2.38; H -1.54 2.67 -0.38; Ti 1.93 -0.34 -2.45; Ti -0.67 -1.84 -2.45; N -1.54 2.66 -1.40; N 0.19 -0.33 -3.66; H 3.69 -0.33 -0.39; H -1.56 -3.36 -0.39; N 3.65 -0.34 -1.41; N -1.53 -3.33 -1.41; Ti 1.94 2.68 -2.55; Ti -3.29 -0.34 -2.55"}, "other site 1": {"energy_over_the_lowest_site_eV": 0.035, "nearest_neighbours_A": "3 N at 2.19, 3 H at 2.34, 3 Ti at 2.79", "height_over_the_clean_slab's_outermost_atom_A": 0.2, "most_displaced_atom_of_the_slab": "H, by 0.60 Å", "adatom's_Bader_charge_e": 0.13, "adatom's_Hirshfeld_moment_muB": 0.0, "change_in_the_work_function_eV": 0.21, "atoms_around_the_adatom_A": "Pd 0.00 0.00 0.00; N -1.85 0.00 -1.16; N 0.93 1.61 -1.16; N 0.93 -1.61 -1.16; H 1.16 2.01 -0.26; H 1.16 -2.01 -0.25; H -2.32 0.00 -0.26; Ti -0.86 1.50 -2.19; Ti -0.86 -1.50 -2.19; Ti 1.73 0.00 -2.19; N 0.00 0.00 -3.44; H -1.76 3.05 -0.18; H 3.52 0.00 -0.18; H -1.76 -3.05 -0.18; N -1.73 3.00 -1.19; N -1.73 -3.00 -1.19; N 3.46 0.00 -1.19"}, "structure with a surface bond to H opened": {"found": "Apart from the search, by a relaxation that began with the atom inside such a bond. Here one N–H bond has gone from 1.01 to 3.12 Å, with that H 1.58 Å from the adatom. Any other method relaxed this structure.", "nearest_neighbours_A": "1 H at 1.58, 1 N at 1.97, 2 H at 3.05, 4 H at 3.07, 1 Ti at 3.33", "height_over_the_clean_slab's_outermost_atom_A": 0.91, "most_displaced_atom_of_the_slab": "H, by 2.18 Å, with its neighbours 1 Pd at 1.58 Å", "adatom's_Hirshfeld_moment_muB": 0.46, "atoms_around_the_adatom_A": "Pd 0.00 0.00 0.00; H 1.29 0.00 0.92; N 0.10 0.00 -1.97; H 0.09 -2.91 -0.92; H 0.09 2.91 -0.92; H 2.57 -1.40 -0.92; H 2.57 1.40 -0.92; H -2.50 -1.55 -0.90; H -2.50 1.55 -0.90; Ti -1.60 0.00 -2.93; Ti 0.93 1.47 -2.96; Ti 0.93 -1.47 -2.96; N -2.50 1.51 -1.92; N -2.50 -1.51 -1.92; N 0.08 -3.00 -1.93; N 0.08 3.00 -1.93; N 2.68 -1.49 -1.93; N 2.69 1.49 -1.93"}}, "clean_surface": {"work_function_eV": {"r²SCAN+rVV10": 2.51, "rev-vdW-DF2": 2.86, "RPBE": 2.53}, "top_layer's_d_band_centre_from_the_Fermi_level_eV": {"r²SCAN+rVV10": {"Ti": 1.07}}}, "free_atom": {"moment_muB": {"r²SCAN+rVV10": 0.0, "rev-vdW-DF2": 0.0, "RPBE": 0.0}}, "notes_on_the_results": {"doubts": ["The search's lowest site opens no bond of the surface's caps. A separate start, with the atom inside one of the surface's bonds to H, ended with one N–H bond open, 0.23 eV lower in r²SCAN+rVV10. So any barriers are those of a metastable adatom, and the barrier to that reaction wasn't calculated."]}, "run_times": ["r²SCAN+rVV10 relaxation of a clean slab (120 atoms): 717 s on 16 vCPUs (AMD EPYC).", "search for sites and paths on the learned potential PET-MAD-S v1.6.0 (121 atoms): 176 s on 8 vCPUs (Intel Xeon).", "r²SCAN+rVV10 single points that steer the search in the DFT code, 6 runs (121 atoms): 282 to 408 s each on 16 vCPUs (AMD EPYC, Intel Xeon).", "search for sites and paths on the learned potential PET-MAD-S v1.6.0, corrected to the DFT points so far, 3 runs (121 atoms): 133 to 391 s each on 8 vCPUs (AMD EPYC).", "r²SCAN+rVV10 points that settle a minimum, and its search for lower states, in the DFT code, 3 runs (121 atoms): 586 to 1,333 s each on 16 vCPUs (AMD EPYC, Intel Xeon).", "r²SCAN+rVV10 points that settle a saddle, and its search for lower states, in the DFT code (121 atoms): 868 s on 16 vCPUs (AMD EPYC).", "search for sites between the caps, on the learned potential PET-MAD-S v1.6.0 (121 atoms): 70 s on 16 vCPUs (Intel Xeon).", "search for sites between the caps, on the learned potential PET-OMAD-S v1.0.0 (121 atoms): 69 s on 16 vCPUs (AMD EPYC).", "r²SCAN+rVV10 single point of a clean slab, with the search for lower states, in the DFT code (120 atoms): 526 s on 16 vCPUs (AMD EPYC).", "r²SCAN+rVV10 states of a free atom in the DFT code (1 atoms): 141 s on 8 vCPUs (AMD EPYC).", "r²SCAN+rVV10 points that settle a minimum, and its search for lower states, in the DFT code (121 atoms): 89 s on one H100.", "rev-vdW-DF2 relaxation of a clean slab, 2 runs (120 atoms): 29 to 290 s each on 16 vCPUs (AMD EPYC).", "rev-vdW-DF2 points that settle a minimum, and its search for lower states, in the DFT code (121 atoms): 57 s on one H100.", "RPBE relaxation of a clean slab, 2 runs (120 atoms): 26 to 281 s each on 16 vCPUs (AMD EPYC).", "RPBE points that settle a minimum, and its search for lower states, in the DFT code (121 atoms): 53 s on one H100.", "r²SCAN+rVV10 single points for the adatom's vibrations in the DFT code, 2 runs (121 atoms): 434 to 521 s each on 16 vCPUs (AMD EPYC 9755, Intel Xeon 6975P-C).", "rev-vdW-DF2 single point of a clean slab, with the search for lower states, in the DFT code (120 atoms): 359 s on 16 vCPUs (AMD EPYC).", "rev-vdW-DF2 states of a free atom in the DFT code (1 atoms): 38 s on 8 vCPUs (AMD EPYC).", "rev-vdW-DF2 points that settle a minimum, and its search for lower states, in the DFT code, 2 runs (121 atoms): 417 to 1,249 s each on 16 vCPUs (AMD EPYC, Intel Xeon).", "rev-vdW-DF2 points that settle a saddle, and its search for lower states, in the DFT code (121 atoms): 683 s on 16 vCPUs (AMD EPYC).", "RPBE single point of a clean slab, with the search for lower states, in the DFT code (120 atoms): 257 s on 16 vCPUs (AMD EPYC).", "RPBE states of a free atom in the DFT code (1 atoms): 17 s on 8 vCPUs (AMD EPYC).", "RPBE points that settle a minimum, and its search for lower states, in the DFT code, 2 runs (121 atoms): 888 to 2,348 s each on 16 vCPUs (Intel Xeon).", "RPBE points that settle a saddle, and its search for lower states, in the DFT code (121 atoms): 870 s on 16 vCPUs (Intel Xeon)."]}